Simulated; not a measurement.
{"formula": "Ag2MgSnTe4", "space_group": "I-4", "property": "Raman spectrum", "method": {"name": "harmonic modes at Γ, from force constants by displacements in r²SCAN+rVV10, and Born charges and Raman tensors by perturbation theory in r²SCAN, with Placzek's formula for a powder's areas at 532 nm and 300 K, off resonance", "program": "The DFT code, with our own scripts for the modes, their symmetries and their areas", "known_error": "In our tests on 40 insulators, half of 110 measured Raman lines were met within 1.4%, and nine in ten within 7%."}, "notes": ["Strongest means of largest area. Widths aren't calculated, and a narrow line may stand taller.", "Stability away from Γ wasn't calculated.", "The values leave out spin–orbit coupling.", "The remaining notes are on the crystal's structure and ground state.", "r²SCAN+rVV10 puts Cu's and Ag's filled d levels too high, so such a compound's gap is typically 0.6 to 1.1 eV too narrow, and can close.", "With spin–orbit coupling a gap in r²SCAN+rVV10 is usually too narrow, so it needn't be nearer the real one than the gap without."], "caution": "Some of these results are doubtful; see the notes after them.", "values": {"lines_allowed_by_symmetry": 15, "strongest_line_cm-1": null, "strongest_line_percent_of_area": null, "strongest_line_efficiency_1e-9_per_cm_per_sr": null, "total_efficiency_1e-9_per_cm_per_sr": null, "lines": [{"frequency_cm-1": 24, "symmetry": "E", "area_percent_of_strongest": null, "kinetic_energy_and_motion": "Ag 53%, Te 43%"}, {"frequency_cm-1": 47, "symmetry": "B", "area_percent_of_strongest": null, "kinetic_energy_and_motion": "Te 44%, Ag 38%"}, {"frequency_cm-1": 51, "symmetry": "B", "area_percent_of_strongest": null, "kinetic_energy_and_motion": "Ag 54%, Te 34%"}, {"frequency_cm-1": 57, "symmetry": "E", "area_percent_of_strongest": null, "kinetic_energy_and_motion": "Te 55%, Sn 21%, Ag 18%"}, {"frequency_cm-1": 108, "symmetry": "E", "area_percent_of_strongest": null, "kinetic_energy_and_motion": "Ag 64%, Te 29%; stretches Ag–Te"}, {"frequency_cm-1": 118, "symmetry": "A", "area_percent_of_strongest": null, "kinetic_energy_and_motion": "Te 100%"}, {"frequency_cm-1": 119, "symmetry": "A", "area_percent_of_strongest": null, "kinetic_energy_and_motion": "Te 100%; stretches Ag–Te"}, {"frequency_cm-1": 120, "symmetry": "B", "area_percent_of_strongest": null, "kinetic_energy_and_motion": "Te 48%, Ag 44%; stretches Ag–Te"}, {"frequency_cm-1": 133, "symmetry": "E", "area_percent_of_strongest": null, "kinetic_energy_and_motion": "Te 58%, Ag 40%; stretches Ag–Te"}, {"frequency_cm-1": 134, "symmetry": "A", "area_percent_of_strongest": null, "kinetic_energy_and_motion": "Te 100%"}, {"frequency_cm-1": 134, "symmetry": "B", "area_percent_of_strongest": null, "kinetic_energy_and_motion": "Te 58%, Ag 39%; stretches Ag–Te"}, {"frequency_cm-1": 179, "symmetry": "E", "area_percent_of_strongest": null, "kinetic_energy_and_motion": "Sn 57%, Te 43%"}, {"frequency_cm-1": 182, "symmetry": "B", "area_percent_of_strongest": null, "kinetic_energy_and_motion": "Sn 57%, Te 43%"}, {"frequency_cm-1": 246, "symmetry": "B", "area_percent_of_strongest": null, "kinetic_energy_and_motion": "Mg 86%; stretches Mg–Te"}, {"frequency_cm-1": 253, "symmetry": "E", "area_percent_of_strongest": null, "kinetic_energy_and_motion": "Mg 87%; stretches Mg–Te"}], "optical_modes_by_where_symmetry_allows_them": {"Raman": "3A", "Raman and infrared": "6B + 6E"}, "mean_electronic_permittivity": 9.39}, "structure": {"cell": {"a": 6.453, "c": 12.691}, "sites": [["Ag", "2a", 0, 0, 0], ["Ag", "2c", 0, 0.5, 0.25], ["Mg", "2b", 0, 0, 0.5], ["Sn", "2d", 0, 0.5, 0.75], ["Te", "8g", 0.2481, 0.2499, 0.8759]], "relaxed_in": "r²SCAN+rVV10", "starting_structure": "a calculated one from the Alexandria database"}, "ground_state": {"method": "r²SCAN+rVV10", "program": "dft", "energy_above_hull_meV_per_atom": 35, "magnetic_order": "none"}, "notes_on_the_results": {"notes": ["In r²SCAN+rVV10 the least direct gap is only 0.65 eV, which is too small for us to rely on a response of third order. So the lines' areas are unsettled, and nothing that rests on them counts as a value.", "Its lines under 50 cm⁻¹ aren't counted among the strongest, in the shares or in the efficiencies. They lie close to the laser's own line, and their areas go nearly as the inverse square of an unsure frequency. As calculated, and in percent of the strongest line above 50 cm⁻¹, those areas are under 1 at 24 and 3 at 47 cm⁻¹.", "By the unsettled areas, the line of largest area above 50 cm⁻¹, at 134 cm⁻¹ and of symmetry A, has an efficiency of 47653 × 10⁻⁹ per cm and steradian, and 49% of the area of all the transverse lines above 50 cm⁻¹. Together, they have 96653 in the same unit.", "With a least direct gap of only 0.65 eV in r²SCAN+rVV10, the Raman strengths are rough, and in our test a gap of 1.2 eV gave ZnO the wrong strongest line. They grow fast as a gap narrows, so any error in the gap shows in them, and a laser of 2.33 eV that is near the real gap, or above it, gives other strengths, by resonance.", "Polar modes are given at their transverse frequencies, with only the Raman area that is scattered within about 15 cm⁻¹ of those. Their longitudinal and oblique waves scatter at other frequencies, up to 261 cm⁻¹, and are left out of the lines, the total and the shares."]}, "run_times": {"this_property": ["r²SCAN+rVV10 finite-difference Γ-point phonons with their ground state (8 atoms, 128 k-points): 1.9 min on 16 vCPUs (AMD EPYC).", "r²SCAN DFPT permittivity and Born charges with their ground state (8 atoms, 128 k-points, 128-point k-mesh for the density and further k-points of its own for the field's response): 57 s on 16 vCPUs (AMD EPYC).", "r²SCAN DFPT Raman tensors and χ⁽²⁾ with their ground state (8 atoms, 4×4×4 k-mesh, 7×7×7 k-mesh for the density and further k-points of its own for the field's response): 30 min on 16 vCPUs (AMD EPYC).", "Together these used 8.9 vCPU-hours."]}}